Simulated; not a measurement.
{"formula": "BiGa2AlO6", "space_group": "C2/c", "property": "orbital make-up of the electronic states", "method": {"name": "r²SCAN, with Löwdin's projections of the states", "program": "our DFT code", "known_error": "In our tests on 61 crystals, our DFT code and VASP agreed within 0.05 eV on a centre and 1 point on a share nine times in ten, but another choice of orbitals often changes a share by 10 to 60% of itself, and typically moves a centre by 0.1 eV, or by 0.3 for an early metal's d and 0.7 for a metal's p."}, "notes": ["Our DFT code projects the states on free atoms' orbitals, made orthogonal by Löwdin's method, and our own script averages over energy, so counts and shares are approximate.", "A shell's centre is the mean energy of the middle 80% of its filled states, over all its element's atoms, and its marks are the means around their 10% and 90% points. Its count includes its share of the bonds, so a formally empty shell has one too.", "What a shell has below the lowest energy that is counted, as in the 2s bands of N, O and F, is left out, so its count can be short.", "Energies are from the valence-band top, and states are counted down to −12 eV, or −17 for Bi 6s and Ga 4s. A shell may have gaps between its marks, so its centre is a mean and needn't be a level. Weight in a distant band can pull a mark far out, and the centre too.", "The shares of the highest filled and the lowest empty state are means over any states that are degenerate with them. Those within 0.3 eV can differ, since a flatter band nearby can outweigh that state.", "The rest of the states lies in shells that aren't named, such as most elements' outer s, or in no orbital, as between the atoms.", "These states are calculated without spin–orbit coupling, which would split Bi 6p.", "The remaining notes are on the crystal's structure and ground state.", "With spin–orbit coupling a gap in r²SCAN is usually too narrow, so it needn't be nearer the real one than the gap without."], "structure": {"cell": {"a": 11.132, "b": 8.834, "c": 6.272, "beta": 118.82}, "sites": [["Bi", "4e", 0, 0.2172, 0.25], ["Ga", "8f", 0.2034, 0.4414, 0.1716], ["Al", "4e", 0, 0.8258, 0.25], ["O", "8f", 0.0979, 0.2777, 0.0137], ["O", "8f", 0.112, 0.0778, 0.6749], ["O", "8f", 0.1553, 0.417, 0.4237]], "relaxed_in": "r²SCAN", "starting_structure": "a calculated one from the Alexandria database"}, "values": {"filled_shells": {"Bi 6s": {"electrons_per_atom": 1.8, "centre_eV": -7.91, "lower_mark_eV": -9.4, "upper_mark_eV": -0.5}, "Bi 6p": {"electrons_per_atom": 1.2, "centre_eV": -3.5, "lower_mark_eV": -4.8, "upper_mark_eV": -1.7}, "Ga 4s": {"electrons_per_atom": 0.5, "centre_eV": -5.93, "lower_mark_eV": -7.1, "upper_mark_eV": -3.8}, "Ga 4p": {"electrons_per_atom": 0.8, "centre_eV": -3.61, "lower_mark_eV": -5.2, "upper_mark_eV": -2.0}, "Al 3p": {"electrons_per_atom": 0.7, "centre_eV": -3.66, "lower_mark_eV": -6.5, "upper_mark_eV": -1.9}, "O 2p": {"electrons_per_atom": 5.0, "centre_eV": -2.54, "lower_mark_eV": -5.4, "upper_mark_eV": -0.9}}, "shares_within_0.3_eV_of_the_valence_band_top_percent": {"O 2p": 77, "Bi 6s": 18, "Bi 6p": 2, "the rest": 2}, "shares_within_0.3_eV_of_the_conduction_band_bottom_percent": {"Bi 6p": 45, "O 2p": 14, "Ga 4s": 12, "Al 3p": 6, "Ga 4p": 6, "the rest": 16}, "shares_of_the_highest_filled_state_percent": {"O 2p": 77, "Bi 6s": 19, "Bi 6p": 2, "the rest": 2}, "shares_of_the_lowest_empty_state_percent": {"Bi 6p": 48, "O 2p": 14, "Ga 4s": 9, "Al 3p": 8, "Ga 4p": 4, "the rest": 16}}, "ground_state": {"method": "r²SCAN", "program": "our DFT code", "energy_above_hull_meV_per_atom": 117, "magnetic_order": "none"}, "notes_on_the_results": {"notes": ["The remaining notes are on the crystal's structure and ground state.", "Without spin–orbit coupling, a wide gap in r²SCAN of an oxide of Bi is typically within about 10% of the measured edge of absorption."]}, "run_times": {"this_property": ["Our DFT code, r²SCAN single point with density of states (20 atoms, 80 k-points, 810-point k-mesh for the density of states): 44 s on 16 vCPUs (AMD EPYC)."]}}